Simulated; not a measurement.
{"formula": "Ba3Ag", "space_group": "Cmcm", "property": "Bader charges", "method": {"name": "r²SCAN, with Bader's analysis of the density", "program": "our DFT code", "known_error": "In our tests on over 100 crystals, our DFT code's and VASP's mean charges of an element differed by 0.01 e in the median, and by about 0.3 e at most, in perchlorates, where our DFT code's match a calculation with all the electrons."}, "notes": ["Sites are numbered by element in the order of the structure's list, and are given only where an element's atoms differ by 0.05 e or more.", "A Bader charge is not an oxidation state: in a salt it's usually smaller, and in an alloy it also counts how the atoms share the space.", "Our own script averages the atoms' charges, and gives any maximum of the density on a bond between two like atoms of a non-metal or metalloid to those atoms.", "The remaining notes are on the crystal's structure and ground state.", "r²SCAN can give a metal moments that are too large, or that the real one lacks, and can choose the wrong order."], "caution": "Some of these results are doubtful; see the notes after them.", "structure": {"cell": {"a": 4.631, "b": 14.967, "c": 11.608}, "sites": [["Ba", "4c", 0, 0.0844, 0.25], ["Ba", "8f", 0, 0.3591, 0.0721], ["Ag", "4c", 0, 0.7526, 0.25]], "relaxed_in": "r²SCAN", "starting_structure": "a calculated one from the Alexandria database"}, "values": {"mean_charges_e": null}, "ground_state": {"method": "r²SCAN", "program": "our DFT code", "energy_above_hull_meV_per_atom": 9, "magnetic_order": "ferromagnetic", "kind_of_order_is_decided_in_this_method": false}, "notes_on_the_results": {"notes": ["A run for this analysis departs from the ground state's: a moment differs by 0.63 μB. So one of the two isn't converged, or they are in different states. For that reason its figures, which follow, don't count as the crystal's values.", "Bader charges, in e, as each element's mean: Ba +0.58 and Ag −1.72.", "Where an element's atoms differ, their charges by site are: Ba1 +0.45 to +0.62 and Ba2 +0.59.", "The atoms' regions have mean volumes, in Å³, of: Ba 49.5 and Ag 52.5.", "The remaining notes are on the crystal's structure and ground state.", "The magnetic order is undecided, since a rougher run with opposed spins, which are slight within the atomic spheres, ended near or below parallel spins and wasn't followed up."]}, "run_times": {"this_property": ["Our DFT code, r²SCAN single point with Bader charges (8 atoms, 288 k-points, spin-polarised): 9.7 min on 16 vCPUs (AMD EPYC)."]}}